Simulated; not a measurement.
{"formula": "C18H15Cl2NO3", "space_group": "P-1", "property": "relaxed structure and formation energy", "method": {"name": "r²SCAN+rVV10", "program": "dft", "known_error": "On molecular and organic crystals with hydrogen in our tests, none with a Hubbard U, it put 14 formation energies 0.1 eV per atom below their measured enthalpies, and made volumes 5% too small, on average. Its competing phases and elements may have used any of our builds. Put on one zero, their energies agreed within 0.13 meV per atom in nine of ten, but about one magnetic run in fifty ended in another state."}, "notes": ["The hull is built from a list of measured and predicted phases of these elements, in the same method. Most of those were relaxed by a learned potential and then loosely by DFT, which in a few left the potential's cell as it was.", "The formation energy leaves out zero-point energy, which matters with so much hydrogen.", "The cohesive energy is relative to free atoms, and not to free molecules.", "An organic compound can lie far above the hull and still keep, since its bonds change only over high barriers.", "The groups are judged by their atoms' distances, and leave out bonds to metals.", "A label such as C1 counts that element's sites, in the structure's order.", "The formation energy is relative to graphite, H₂ molecules, O₂ molecules, N₂ molecules and Cl₂ molecules.", "Our list of phases has no other structure of this formula, so none was compared.", "In a crystal of molecules, the gap in r²SCAN+rVV10 was typically 35 to 45% narrower than by G₀W₀ in our tests."], "values": {"formation_energy_eV_per_atom": -0.137, "energy_above_hull_meV_per_atom": 297, "cohesive_energy_eV_per_atom": 5.0, "band_gap_eV": 2.5, "gap_is_direct": false, "least_direct_gap_eV": 2.63, "density_g_per_cm3": 1.49, "volume_Å3_per_atom": 10.44, "magnetic_order": "none", "covalent_groups_of_non_metals_per_formula_unit": {"C18H15Cl2NO3": 1}, "dimensions_of_bonding": 0, "is_polar": false, "nearest_neighbours_Å": {"C–H": 1.08, "C–N": 1.15, "C–O": 1.21, "C–C": 1.34, "C–Cl": 1.74}, "neighbours": {"C1 and C3": "2 C at 1.39 to 1.40 Å (121 to 122° apart) and 1 Cl at 1.74 Å", "C2, C5 and C11": "3 C at 1.34 to 1.51 Å", "C4, C6, C8 and C9": "1 H at 1.08 to 1.09 Å and 2 C at 1.35 to 1.44 Å (C–C–C 119 to 124°)", "C7": "1 H at 1.09 Å and 3 C (2 at 1.51 and 1 at 1.58 Å)", "C10": "2 H at 1.08 and 1.09 Å (118° apart) and 1 C at 1.34 Å", "C12": "4 C (1 at 1.46, 2 at 1.54 and 1 at 1.58 Å)", "C13": "1 N at 1.15 Å and 1 C at 1.46 Å (N–C–C 175°)", "C14": "3 H at 1.09 Å and 1 C at 1.50 Å", "C15": "2 O at 1.21 and 1.32 Å (126° apart) and 1 C at 1.54 Å", "C16": "1 H at 1.11 Å, 1 O at 1.22 Å and 1 C at 1.46 Å (O–C–C 124°)", "C17": "2 H at 1.09 Å (106° apart) and 2 C at 1.50 and 1.54 Å (C–C–C 111°)", "C18": "2 H at 1.09 Å (108° apart), 1 O at 1.46 Å and 1 C at 1.50 Å (O–C–C 108°)", "H1, H2, H3, H4, H5, H6, H7, H8, H9, H10, H11, H12, H13, H14 and H15": "1 C at 1.08 to 1.11 Å", "O1 and O3": "1 C at 1.21 to 1.22 Å", "O2": "2 C at 1.32 and 1.46 Å (115° apart)", "N": "1 C at 1.15 Å", "Cl1 and Cl2": "1 C at 1.74 Å"}, "lowest_mixture_of_other_formulas": [{"formula": "C", "share_of_atoms": 0.436}, {"formula": "(H3O)Cl·2H2O", "space_group": "Cc", "share_of_atoms": 0.282, "formation_energy_eV_per_atom": -1.036, "structure_is_from": "the Materials Project"}, {"formula": "NH4Cl", "space_group": "P-43m", "share_of_atoms": 0.154, "formation_energy_eV_per_atom": -0.706, "structure_is_from": "the Materials Project"}, {"formula": "CH4", "space_group": "I-43m", "share_of_atoms": 0.128, "formation_energy_eV_per_atom": -0.258, "structure_is_from": "the Materials Project"}], "energy_above_that_mixture_meV_per_atom": 297}, "structure": {"cell": {"a": 6.816, "b": 9.621, "c": 13.564, "alpha": 91.12, "beta": 104.22, "gamma": 108.23}, "sites": [["C", "2i", 0.003, 0.1115, 0.1779], ["C", "2i", 0.0075, 0.3302, 0.4053], ["C", "2i", 0.0262, 0.1362, 0.7906], ["C", "2i", 0.0235, 0.9782, 0.1496], ["C", "2i", 0.065, 0.866, 0.7357], ["C", "2i", 0.0925, 0.1189, 0.7037], ["C", "2i", 0.0957, 0.7231, 0.7069], ["C", "2i", 0.1074, 0.9838, 0.6767], ["C", "2i", 0.1226, 0.7095, 0.5241], ["C", "2i", 0.2165, 0.4094, 0.4375], ["C", "2i", 0.3346, 0.7872, 0.553], ["C", "2i", 0.3414, 0.739, 0.7337], ["C", "2i", 0.3595, 0.5935, 0.7184], ["C", "2i", 0.386, 0.6203, 0.0737], ["C", "2i", 0.4387, 0.8024, 0.8463], ["C", "2i", 0.4492, 0.8206, 0.4743], ["C", "2i", 0.4552, 0.837, 0.6625], ["C", "2i", 0.4592, 0.751, 0.017], ["H", "2i", 0.0221, 0.6396, 0.752], ["H", "2i", 0.0453, 0.6723, 0.4436], ["H", "2i", 0.0816, 0.9652, 0.084], ["H", "2i", 0.135, 0.2093, 0.6585], ["H", "2i", 0.1535, 0.9717, 0.607], ["H", "2i", 0.213, 0.5667, 0.0457], ["H", "2i", 0.2929, 0.4418, 0.5182], ["H", "2i", 0.3138, 0.4412, 0.384], ["H", "2i", 0.3494, 0.7791, 0.3949], ["H", "2i", 0.3672, 0.1972, 0.9611], ["H", "2i", 0.3869, 0.8348, 0.0268], ["H", "2i", 0.3814, 0.1656, 0.3253], ["H", "2i", 0.4236, 0.657, 0.1548], ["H", "2i", 0.4663, 0.5402, 0.0668], ["H", "2i", 0.4709, 0.9511, 0.6835], ["O", "2i", 0.36, 0.1113, 0.5083], ["O", "2i", 0.3944, 0.6989, 0.9081], ["O", "2i", 0.469, 0.0682, 0.1275], ["N", "2i", 0.3773, 0.481, 0.7001], ["Cl", "2i", -0.0002, 0.6973, 0.1743], ["Cl", "2i", 0.0768, 0.2534, 0.1024]], "relaxed_in": "r²SCAN+rVV10", "before_relaxation": {"source": "a measured one from the Crystallography Open Database", "space_group": "P-1", "cell": {"a": 6.97, "b": 9.891, "c": 13.577, "alpha": 91.1, "beta": 103.89, "gamma": 109.35}, "sites": [["C", "2i", 0.0026, 0.1113, 0.1776], ["C", "2i", 0.0084, 0.3296, 0.403], ["C", "2i", 0.0187, 0.1275, 0.787], ["C", "2i", 0.0273, 0.983, 0.1516], ["C", "2i", 0.0663, 0.8663, 0.7369], ["C", "2i", 0.0868, 0.1111, 0.7015], ["C", "2i", 0.0952, 0.7256, 0.7092], ["C", "2i", 0.1065, 0.9808, 0.6766], ["C", "2i", 0.1219, 0.7093, 0.5261], ["C", "2i", 0.2129, 0.4086, 0.434], ["C", "2i", 0.3297, 0.7857, 0.5545], ["C", "2i", 0.3344, 0.741, 0.7355], ["C", "2i", 0.3469, 0.5962, 0.7199], ["C", "2i", 0.3856, 0.6212, 0.074], ["C", "2i", 0.434, 0.8035, 0.8479], ["C", "2i", 0.4443, 0.8185, 0.4753], ["C", "2i", 0.4497, 0.8361, 0.6641], ["C", "2i", 0.4609, 0.7504, 0.019], ["H", "2i", 0.0248, 0.6518, 0.7507], ["H", "2i", 0.0569, 0.6792, 0.4556], ["H", "2i", 0.0747, 0.971, 0.0931], ["H", "2i", 0.1195, 0.188, 0.6605], ["H", "2i", 0.1488, 0.9685, 0.6165], ["H", "2i", 0.232, 0.5774, 0.0497], ["H", "2i", 0.2771, 0.4412, 0.5043], ["H", "2i", 0.2942, 0.4324, 0.3857], ["H", "2i", 0.367, 0.7848, 0.4065], ["H", "2i", 0.3836, 0.2061, 0.9588], ["H", "2i", 0.4007, 0.8239, 0.0338], ["H", "2i", 0.4071, 0.1687, 0.3247], ["H", "2i", 0.4252, 0.6509, 0.1475], ["H", "2i", 0.4503, 0.551, 0.0608], ["H", "2i", 0.4638, 0.9376, 0.6799], ["O", "2i", 0.3694, 0.1143, 0.5079], ["O", "2i", 0.3908, 0.7007, 0.9094], ["O", "2i", 0.4718, 0.0706, 0.1258], ["N", "2i", 0.3592, 0.4862, 0.7011], ["Cl", "2i", 0.016, 0.7123, 0.1816], ["Cl", "2i", 0.0703, 0.2481, 0.0994]]}}, "measured": ["Measured at 113 K: a = 6.970 Å, b = 9.891 Å, c = 13.577 Å, α = 91.10°, β = 103.89° and γ = 109.35° (Xie et al., Organic & biomolecular chemistry, 2011; COD 7151987). The relaxed volume is 4.4% smaller. In the measured cell, the relaxed fractional coordinates put every atom within 0.21 Å of its measured place."], "notes_on_the_results": {"notes": ["DFT reaches this structure both by itself and after a learned potential has taken the relaxation's first steps. No distortion of lower symmetry was looked for, except any that an order of spins or orbitals brings, so the crystal may be unstable against one.", "The strongest bonds, judged by their lengths, form separate C₁₈H₁₅O₃NCl₂ groups, and the shortest contact between those is H–H at 2.16 Å. Between atoms other than H it is C–O at 2.98 Å.", "No moments survive from a start with parallel spins.", "The band gap is indirect, from Γ to the zone-boundary point k = (0.5, 0, −0.5). The least direct gap lies at the zone-boundary point k = (0.5, 0, 0). Here k is in the reciprocal axes of the conventional cell."]}, "run_times": {"relaxation_and_ground_state": ["The learned potential PET-MAD, first guess at the structure, which DFT may not use (78 atoms): 36 s on 4 vCPUs (Intel Xeon).", "r²SCAN+rVV10 single point, 2 runs (78 atoms, 12 k-points, spin-polarised): 12 to 17 s each on 16 vCPUs (AMD EPYC).", "r²SCAN+rVV10 relaxation, 4 runs (78 atoms): from 15 s (16 k-points, 2 steps) to 44 s (12 k-points, 15 steps) on 16 vCPUs (AMD EPYC), summing to 1.8 min.", "r²SCAN+rVV10 single point with band energies, 3 runs (78 atoms, 16 k-points): from 15 s (bands at 15 k-points) to 27 s (bands at 74 k-points) on 16 vCPUs (AMD EPYC), summing to 63 s.", "Together these used 55 vCPU-minutes."]}}